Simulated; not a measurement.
{"formula": "BiCdSe2I", "space_group": "C2/m", "property": "relaxed structure and formation energy", "method": {"name": "r²SCAN+rVV10", "program": "dft", "known_error": "On compounds with a large volume per atom in our tests, it missed measured formation enthalpies by 0.06 eV per atom and volumes by 1.7% on average. Its competing phases and elements may have used one too. Put on one zero, their energies agreed within 0.13 meV per atom in nine of ten, but about one magnetic run in fifty ended in another state."}, "notes": ["A learned potential took the relaxation's first steps, and DFT finished it. No distortion of lower symmetry was looked for, except any that an order of spins or orbitals brings, so the crystal may be unstable against one.", "The values with spin–orbit coupling rest on a further run, with no atom moved. All the others leave it out. In our tests on four compounds of Pb, formation energies lay 0.12 eV per atom below measured enthalpies on average without the coupling, and 0.03 below with it.", "The hull is built from a list of measured and predicted phases of these elements, in the same method. Most of those were relaxed by a learned potential and then loosely by DFT, which in a few left the potential's cell as it was.", "Without spin–orbit coupling, which lowers free atoms of Tl, Pb, Bi and Po, the cohesive energy is too high.", "A label such as Cd1 counts that element's sites, in the structure's order.", "Our list of phases has no other structure of this formula, so none was compared.", "Without spin–orbit coupling, the gap in r²SCAN+rVV10 of a compound of Pb, Bi or Po can be far wider than the real one, as it is in PbTe and Bi₂Te₃.", "With spin–orbit coupling a gap in r²SCAN+rVV10 is usually too narrow, so it needn't be nearer the real one than the gap without."], "structure": {"cell": {"a": 13.636, "b": 4.193, "c": 10.19, "beta": 91.44}, "sites": [["Bi", "4i", 0.2846, 0, 0.1874], ["Cd", "2a", 0, 0, 0], ["Cd", "2c", 0, 0, 0.5], ["Se", "4i", 0.0795, 0, 0.7582], ["Se", "4i", 0.3578, 0, 0.9419], ["I", "4i", 0.3602, 0, 0.5754]], "relaxed_in": "r²SCAN+rVV10", "before_relaxation": {"source": "a calculated one from the Materials Project", "space_group": "C2/m", "cell": {"a": 13.78, "b": 4.217, "c": 10.323, "beta": 91.4}, "sites": [["Bi", "4i", 0.2857, 0, 0.1843], ["Cd", "2a", 0, 0, 0], ["Cd", "2c", 0, 0, 0.5], ["Se", "4i", 0.0805, 0, 0.7602], ["Se", "4i", 0.3579, 0, 0.9421], ["I", "4i", 0.362, 0, 0.5747]]}}, "values": {"formation_energy_eV_per_atom": -0.583, "energy_above_hull_meV_per_atom": 3, "cohesive_energy_eV_per_atom": 2.73, "band_gap_eV": 1.68, "gap_is_direct": false, "least_direct_gap_eV": 1.73, "density_g_per_cm3": 6.91, "volume_Å3_per_atom": 29.12, "magnetic_order": "none", "formation_energy_with_spin_orbit_eV_per_atom": -0.529, "band_gap_with_spin_orbit_eV": 1.26, "least_direct_gap_with_spin_orbit_eV": 1.32, "dimensions_of_bonding": 3, "is_polar": false, "nearest_neighbours_Å": {"Bi–Se": 2.72, "Cd–Se": 2.72, "Cd–I": 2.95}, "neighbours": {"Bi": "5 Se (1 at 2.72, 2 at 2.84 and 2 at 3.13 Å)", "Cd1": "6 Se (2 at 2.72 and 4 at 2.91 Å) [CdSe₆ octahedron, angles 85 to 95°]", "Cd2": "2 Se at 2.82 Å and 4 I at 2.95 Å [CdSe₂I₄ octahedron]", "Se1": "2 Cd at 2.72 and 2.82 Å and 2 Bi at 2.84 Å", "Se2": "3 Bi (1 at 2.72 and 2 at 3.13 Å) and 2 Cd at 2.91 Å", "I": "2 Cd at 2.95 Å (91° apart)"}, "lowest_mixture_of_other_formulas": [{"formula": "BiSeI", "space_group": "Pnma", "share_of_atoms": 0.6, "formation_energy_eV_per_atom": -0.492, "structure_is_from": "the Materials Project"}, {"formula": "CdSe", "space_group": "P6_3mc", "share_of_atoms": 0.4, "formation_energy_eV_per_atom": -0.726, "structure_is_from": "the Materials Project"}], "energy_above_that_mixture_meV_per_atom": 3}, "measured": ["Measured: volume 29.18 Å³/atom (293 K, diffraction)."], "notes_on_the_results": {"notes": ["Through its 5 Se, Bi shares edges with 4 Bi and 3 Cd, and corners with 4 Cd. Through its 6 Se, Cd1 shares edges with 6 Bi and 2 Cd, and corners with 4 Bi and 2 Cd (Cd–Se–Cd 134°). Through its 2 Se and 4 I, Cd2 shares edges with 2 Cd, and corners with 4 Bi and 2 Cd (Cd–Se–Cd 134°).", "The strongest bonds, judged by their lengths, form a three-dimensional network, which would be layers without the Bi–Se bonds of 3.13 Å or more.", "The formation energy is relative to rhombohedral Bi, hcp Cd, trigonal Se and solid I₂.", "The relaxed crystal is itself among the listed phases, one from the Materials Project, and the Materials Project or the COD lists a sample in its space group.", "No moments survive from a start with parallel spins.", "The band gap is indirect, from the zone-boundary point k = (1, 0, 0) to a point near k = (0.67, 0, 0). At their nearest, the two edges' k-points lie 0.15 Å⁻¹ apart. The least direct gap lies at the zone-boundary point k = (1, 0, 0). Here k is in the reciprocal axes of the conventional cell."]}, "run_times": {"relaxation_and_ground_state": ["r²SCAN+rVV10 single point, 2 runs (10 atoms): 11 s (24 k-points) and 32 s (40 k-points, spin-polarised) on 4 vCPUs (AMD EPYC).", "r²SCAN+rVV10 single point (10 atoms, 144 k-points): 12 s on 16 vCPUs (AMD EPYC).", "r²SCAN+rVV10 relaxation (10 atoms, 40 k-points, 8 steps): 16 s on 16 vCPUs (AMD EPYC).", "r²SCAN+rVV10 single point with band energies, 2 runs (10 atoms, 40 k-points): 9 s (bands at 51 k-points) and 14 s (bands at 78 k-points) on 16 vCPUs (AMD EPYC).", "r²SCAN+rVV10 single point with band energies (10 atoms, 40 k-points, bands at 10 k-points): 17 s on 4 vCPUs (AMD EPYC).", "r²SCAN+rVV10+SOC single point with band energies, 2 runs (10 atoms, 24 k-points): 14 s (with a search for the band edges over many further k-points) and 16 s (bands at 12 k-points) on 16 vCPUs (AMD EPYC).", "Together these used 26 vCPU-minutes."]}}